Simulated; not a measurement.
{"formula": "AlSiPS", "space_group": "P3m1", "property": "spin–orbit splittings at the band edges", "method": {"name": "r²SCAN with spin–orbit coupling", "program": "dft", "known_error": "In our tests on 11 semiconductors with no atom heavier than tellurium, r²SCAN's split-off energies were typically 5% under the measured ones (in Carrier and Wei, arXiv:cond-mat/0403409), while its gaps are usually too narrow, and its spin splittings have had only one test against measurement (Sakano et al., arXiv:1205.3005)."}, "notes": ["The bands, and so the gap, were made self-consistent with spin–orbit coupling, with no atom moved.", "The remaining notes are on the crystal's structure and ground state.", "The gap in r²SCAN+rVV10 is typically 20 to 30% too narrow, by our tests."], "structure": {"cell": {"a": 3.554, "c": 7.82}, "sites": [["Al", "1a", 0, 0, 0], ["Si", "1a", 0, 0, 0.3121], ["P", "1b", "1/3", "2/3", 0.4399], ["S", "1c", "2/3", "1/3", 0.8691]], "relaxed_in": "r²SCAN+rVV10", "starting_structure": "a calculated one from the Alexandria database"}, "values": {"r²SCAN_gap_without_the_coupling_eV": 1.29, "r²SCAN_gap_with_the_coupling_eV": 1.29, "valence_top_at": "A", "conduction_bottom_at": "L", "valence_spin_splitting_meV": 0, "valence_spin_splitting_coefficient_α_eV_Å": "under 0.05", "conduction_spin_splitting_meV": 0, "conduction_spin_splitting_coefficient_α_eV_Å": "under 0.05"}, "ground_state": {"method": "r²SCAN+rVV10", "program": "dft", "energy_above_hull_meV_per_atom": 110, "magnetic_order": "none"}, "notes_on_the_results": {"notes": ["Without the coupling, neither edge is a threefold level that lies clear of the other bands, so no split-off energy is given.", "Spins at the valence edge: the band's two branches lie within 1 meV of each other. Near A they have no splitting that is linear in k, or one with a coefficient under 0.05 eV Å. The fit gives about 0.005, which is too small to be resolved here.", "Spins at the conduction edge: the band's two branches lie within 1 meV of each other. Near L they have no splitting that is linear in k, or one with a coefficient under 0.05 eV Å. The fit gives about 0.020, which is too small to be resolved here."]}, "run_times": {"this_property": ["r²SCAN single point, 2 runs (4 atoms): 4 s (144 k-points) and 5 s (540 k-points) on 4 vCPUs (AMD EPYC).", "r²SCAN single point with band energies, 4 runs (4 atoms, 144 k-points): from 4 s (bands at 15 k-points) to 9 s (bands at 102 k-points) on 4 vCPUs (AMD EPYC), summing to 24 s.", "r²SCAN+SOC single point with band energies (4 atoms, 144 k-points, with a search for the band edges over many further k-points): 8 s on 16 vCPUs (AMD EPYC).", "Together these used 4.3 vCPU-minutes."]}}